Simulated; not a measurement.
{"series": "Ions by the loss of thf from MMe3(thf), in the gas", "what_changes": "the central atom, M", "about": "These values are gathered from the members' own records, and the series may have further members that aren't given here. A pair of members is compared in the methods that have both. The methods disagree on it if two put it in opposite orders, each by more than any stated margin, and it's otherwise too close to tell if one is within that margin. Signs are counted likewise. A percentage is null where the mean size is within the margin. Agreement between methods doesn't show that they're right.", "quantities": [{"quantity": "the threshold at 0 K of dissociative ionisation, in eV", "methods_and_checks": ["A threshold is the least energy that an electron has to bring for the parts at rest, with no barrier or resonance calculated, and a negative one means that the step gives out energy. Single points in PySCF, in a triple-zeta basis with diffuse functions (quadruple zeta for CCSD(T)), on ωB97X-D3(BJ) structures, with a shared spin–orbit shift and, unless the value is vertical, zero-point energy. A member may never have been made. Each ion has the lowest form that any start reached. Other isomers weren't searched for, and may lie lower. The check that follows covers only the members that are marked as within it. On 16 measured thresholds of dissociative ionisation (of halomethanes, three hydrides and three carbonyls), ωB97M-V is off by a mean of 0.25 eV (2.1%), which passes the limit of 3% that was set beforehand, as do its trends."], "members": [{"member": "e⁻ + BMe3(thf) → BMe3⁺ + THF + 2 e⁻", "ωB97M-V": 10.09, "PBE0-D3(BJ)": 9.85, "r²SCAN-D4": 9.73, "B2GP-PLYP-D3(BJ)": 10.08, "CCSD(T)": 10.31}, {"member": "e⁻ + AlMe3(thf) → AlMe3⁺ + THF + 2 e⁻", "ωB97M-V": 9.87, "PBE0-D3(BJ)": 9.67, "r²SCAN-D4": 9.63, "B2GP-PLYP-D3(BJ)": 9.83, "CCSD(T)": 9.99}, {"member": "e⁻ + GaMe3(thf) → GaMe3⁺ + THF + 2 e⁻", "ωB97M-V": 9.21, "PBE0-D3(BJ)": 9.01, "r²SCAN-D4": 8.98, "B2GP-PLYP-D3(BJ)": 9.2}, {"member": "e⁻ + InMe3(thf) → InMe3⁺ + THF + 2 e⁻", "ωB97M-V": 8.67, "PBE0-D3(BJ)": 8.43, "r²SCAN-D4": 8.36, "B2GP-PLYP-D3(BJ)": 8.58}], "agreement": {"margin": 0.05, "all methods": {"on_each_member's_sign": {"agree": 4, "disagree": 0}, "on_each_pair's_order": {"agree": 6, "disagree": 0}}, "PBE0-D3(BJ) against ωB97M-V": {"on_each_member's_sign": {"agree": 4, "disagree": 0}, "on_each_pair's_order": {"agree": 6, "disagree": 0}, "mean_difference": -0.22, "mean_absolute_difference_as_percent_of_the_mean_size": 2.3, "mean_absolute_difference_in_changes_between_members_as_percent_of_their_mean_size": 3.3}, "r²SCAN-D4 against ωB97M-V": {"on_each_member's_sign": {"agree": 4, "disagree": 0}, "on_each_pair's_order": {"agree": 6, "disagree": 0}, "mean_difference": -0.285, "mean_absolute_difference_as_percent_of_the_mean_size": 3.0, "mean_absolute_difference_in_changes_between_members_as_percent_of_their_mean_size": 9.3}, "B2GP-PLYP-D3(BJ) against ωB97M-V": {"on_each_member's_sign": {"agree": 4, "disagree": 0}, "on_each_pair's_order": {"agree": 6, "disagree": 0}, "mean_difference": -0.0375, "mean_absolute_difference_as_percent_of_the_mean_size": 0.4, "mean_absolute_difference_in_changes_between_members_as_percent_of_their_mean_size": 5.5}, "CCSD(T) against ωB97M-V": {"on_each_member's_sign": {"agree": 2, "disagree": 0}, "on_each_pair's_order": {"agree": 1, "disagree": 0}, "mean_difference": 0.17, "mean_absolute_difference_as_percent_of_the_mean_size": 1.7, "mean_absolute_difference_in_changes_between_members_as_percent_of_their_mean_size": 45.5}}}, {"quantity": "the threshold at 0 K of dissociative attachment, with the electron on what remains, in eV", "methods_and_checks": ["A threshold is the least energy that an electron has to bring for the parts at rest, with no barrier or resonance calculated, and a negative one means that the step gives out energy. Single points in PySCF, in a triple-zeta basis with diffuse functions (quadruple zeta for CCSD(T)), on ωB97X-D3(BJ) structures, with a shared spin–orbit shift and, unless the value is vertical, zero-point energy. A member may never have been made. Each ion has the lowest form that any start reached. Other isomers weren't searched for, and may lie lower. Thresholds of attachment aren't checked against measurements."], "members": [{"member": "e⁻ + AlMe3(thf) → AlMe3⁻ + THF", "ωB97M-V": 1.17, "PBE0-D3(BJ)": 0.92, "r²SCAN-D4": 0.92, "B2GP-PLYP-D3(BJ)": 1.11, "CCSD(T)": 1.04}, {"member": "e⁻ + GaMe3(thf) → GaMe3⁻ + THF", "ωB97M-V": 0.83, "PBE0-D3(BJ)": 0.69, "r²SCAN-D4": 0.68, "B2GP-PLYP-D3(BJ)": 0.86}, {"member": "e⁻ + InMe3(thf) → InMe3⁻ + THF", "ωB97M-V": 0.4, "PBE0-D3(BJ)": 0.29, "r²SCAN-D4": 0.24, "B2GP-PLYP-D3(BJ)": 0.43}], "agreement": {"margin": 0.05, "all methods": {"on_each_member's_sign": {"agree": 3, "disagree": 0}, "on_each_pair's_order": {"agree": 3, "disagree": 0}}, "PBE0-D3(BJ) against ωB97M-V": {"on_each_member's_sign": {"agree": 3, "disagree": 0}, "on_each_pair's_order": {"agree": 3, "disagree": 0}, "mean_difference": -0.167, "mean_absolute_difference_as_percent_of_the_mean_size": 20.8, "mean_absolute_difference_in_changes_between_members_as_percent_of_their_mean_size": 18.2}, "r²SCAN-D4 against ωB97M-V": {"on_each_member's_sign": {"agree": 3, "disagree": 0}, "on_each_pair's_order": {"agree": 3, "disagree": 0}, "mean_difference": -0.187, "mean_absolute_difference_as_percent_of_the_mean_size": 23.3, "mean_absolute_difference_in_changes_between_members_as_percent_of_their_mean_size": 13.0}, "B2GP-PLYP-D3(BJ) against ωB97M-V": {"on_each_member's_sign": {"agree": 3, "disagree": 0}, "on_each_pair's_order": {"agree": 3, "disagree": 0}, "mean_difference": 0.0, "mean_absolute_difference_as_percent_of_the_mean_size": 5.0, "mean_absolute_difference_in_changes_between_members_as_percent_of_their_mean_size": 11.7}}}]}